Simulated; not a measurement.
{"formula": "SrTeSe2", "space_group": "Pm", "property": "point defect", "of": {"defect": "Se vacancy", "site": ["Se", "2c", -0.0094, 0.25, 0.6492]}, "method": {"name": "HSE06 supercell at one k-point, with the atoms held where r²SCAN+rVV10 left them after a search in PBEsol, and corrected for its size", "program": "VASP 6.6.1, with our DFT code for the band gap and the permittivities, and pydefect 0.10.1 for the correction", "known_error": "Seven anion vacancies' levels were 0.5 eV from measured ones on average."}, "notes": ["Charges from +2 to −2 were calculated, in a supercell of 48 atoms whose images lie 11.5 Å apart. There, at one mean-value k-point, away from Γ, VASP relaxed 18 defect structures with PBEsol, and then, with r²SCAN+rVV10, the best at each charge that the defect held. A relaxation stops, often at its first step in the second functional, once it is predicted to gain under 4 meV more in the first or 8 meV in the second, and that gain is counted. One that runs out of steps may have up to 50 meV left. The size correction (after Kumagai and Oba) uses a static permittivity of 9 to 41 by axis. Of two sites it is on the one that is lowest at a charge of 0, by 0.69 eV in PBEsol. Its other charges were started only there, and on another site its levels may differ.", "Only the nearest neighbours are listed, so longer bonds may be left out.", "The remaining notes are on the crystal's structure and ground state.", "Without spin–orbit coupling, a narrow gap in r²SCAN+rVV10 of a compound of Sb, Te, Hg or Tl can be too wide as well as too narrow.", "With spin–orbit coupling a gap in r²SCAN+rVV10 is usually too narrow, so it needn't be nearer the real one than the gap without."], "caution": "Some of these results are doubtful; see the notes after them.", "structure": {"cell": {"a": 4.434, "b": 7.746, "c": 7.077, "beta": 92.34}, "sites": [["Sr", "1a", 0, 0, 0], ["Sr", "1b", 0.0126, 0.5, 0.3013], ["Te", "1a", 0.2559, 0, 0.4734], ["Te", "1b", 0.3258, 0.5, 0.8731], ["Se", "2c", -0.0094, 0.25, 0.6492], ["Se", "2c", 0.5133, 0.2546, 0.1405]], "relaxed_in": "r²SCAN+rVV10", "starting_structure": "a calculated one from the Alexandria database"}, "values": {"host_band_gap_eV": 0.94, "stable_charges": null, "transition_levels": [{"charges": "+2/0", "above_valence_band_eV": null, "below_conduction_band_eV": null}, {"charges": "0/-2", "above_valence_band_eV": null, "below_conduction_band_eV": null}]}, "ground_state": {"method": "r²SCAN+rVV10", "program": "our DFT code", "energy_above_hull_meV_per_atom": 56, "magnetic_order": "none"}, "notes_on_the_results": {"notes": ["VASP then ran HSE06 on three of the defect's structures and on the perfect cell, with the atoms held. Those are the states that were stable in r²SCAN or might become so, and the hybrid hasn't tested any other charge. The valence-band top is the perfect cell's highest level, moved by r²SCAN's step from its k-point to the true top, and the gap of 0.9 eV is HSE06's by our DFT code. These values leave out spin–orbit coupling, which narrows the ground state's gap by 0.12 eV.", "As the Fermi level rises through the gap, the defect's charge seems to go from +2 to 0, then −2. (+2/0) isn't settled, and came out 0.17 eV above the valence-band top and 0.76 eV below the conduction-band bottom. It takes more than one electron at once, and there the charge +1 lies at most 0.17 eV higher (which is what a free hole adds to the charge of 0), so the size of any negative U isn't known. (0/−2) isn't settled: at a charge of −1, its hole might trap itself in so polar a crystal, and no distortion that would trap it was calculated. Whatever that state's energy, the charges 0 and −2 cross 0.74 eV above the valence-band top and 0.19 eV below the conduction-band bottom. The charge of 0 may not be stable at all, since the state at a charge of −1 may lie lower.", "Counting from the valence-band top, the study from r²SCAN+rVV10's energies, in the same gap, has (+2/0) at 0.04 eV; (0/−2) unsettled at 0.64 eV.", "At a charge of 0, its 2 nearest Te (at first 2.61 to 2.88 Å away) move by up to 0.3 Å inwards, and its 2 nearest Sr (at first 3.14 Å away) move about 0.05 Å outwards. At a charge of −2, one Te atom nearby moves 1.1 Å, and then has 1 Se at 2.63 Å, while one other Te atom moves 1.0 Å towards the site. At a charge of +2, its 2 nearest Te (at first 2.61 to 2.88 Å away) move by 0.1 to 0.4 Å outwards, and its 2 nearest Sr (at first 3.14 Å away) move about 0.1 Å outwards.", "That near the valence-band top, and at so high a charge, (+2/0) may not lie in the gap at all, given the error of the correction for the cell's size."]}, "run_times": {"this_property": ["Our DFT code, r²SCAN single point, 2 runs (8 atoms): 14 s (45 k-points) and 21 s (168 k-points) on 4 vCPUs (AMD EPYC).", "Our DFT code, r²SCAN single point with band energies (8 atoms, 90 k-points, bands at 176 k-points): 17 s on 16 vCPUs (AMD EPYC).", "Our DFT code, r²SCAN single point with band energies, 2 runs (8 atoms, 90 k-points): 19 s (bands at 20 k-points) and 25 s (bands at 30 k-points) on 4 vCPUs (AMD EPYC).", "Our DFT code, HSE06 single point with band energies (8 atoms, 72 k-points, bands at 4 k-points): 2.3 min on 16 vCPUs (AMD EPYC).", "Our DFT code, r²SCAN single point with band energies (8 atoms, 84 k-points, bands at 4 k-points): 17 s on 4 vCPUs (Intel Xeon).", "Our DFT code, r²SCAN DFPT Γ-point phonons, permittivity and Born charges with their ground state (8 atoms, 90 k-points, 420-point k-mesh for the density and further k-points of its own for the field's response): 90 s on 16 vCPUs (AMD EPYC).", "pydefect, finite-size charge corrections, 19 runs: 2 s each on 4 vCPUs (AMD EPYC), summing to 38 s.", "Its runs, timed or not, include those on the perfect crystal, and the semilocal search for the defect's structures."]}}